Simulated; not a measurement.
{"formula": "LaCo2Si", "space_group": "P6_3/mmc", "property": "electric field gradients and quadrupole couplings", "method": {"name": "r²SCAN", "program": "dft", "known_error": "In our tests on 74 crystals, none a known magnet or with a U, 83 quadrupole couplings lay typically 10% from the measured ones, but small ones can be far off, and in four salts with nearly degenerate d orbitals Fe's Mössbauer splittings were mostly 1.6 to 3 times too large."}, "notes": ["The gradients are for atoms at rest. Vzz is the tensor's principal value of largest size. A coupling is the size of eQVzz/h, for the isotope's tabulated quadrupole moment Q (Stone, IAEA, INDC(NDS)-0833, 2021).", "The gradients are those of the magnetic state, whose order, uneven filling of the orbitals or slight distortion can give a site a gradient or an asymmetry that the structure's symmetry forbids. Where it makes a site's atoms differ, the largest is given. An NQR line leaves out the hyperfine field of that order, which would split it.", "The remaining notes are on the crystal's structure and ground state.", "r²SCAN puts the magnetic metals Cr, Fe and Co too low in energy beside many of their compounds, so one that has been made can seem unstable, most of all where that element is among its competing phases.", "r²SCAN can give a metal moments that are too large, or that the real one lacks, and can choose the wrong order."], "caution": "Some of these results are doubtful; see the notes after them.", "structure": {"cell": {"a": 4.072, "c": 10.32}, "sites": [["La", "2c", "1/3", "2/3", 0.25], ["Co", "4f", "1/3", "2/3", 0.5208], ["Si", "2a", 0, 0, 0]], "relaxed_in": "r²SCAN", "starting_structure": "a calculated one from the Alexandria database"}, "values": {"sites": {"La": {"Vzz_1e21_V_per_m2": -17.6, "asymmetry": 0.0, "isotope": "139La", "quadrupole_coupling_size_MHz": 87.8, "highest_NQR_line_MHz": 18.8}, "Co": {"Vzz_1e21_V_per_m2": 7.42, "asymmetry": 0.0, "Vzz_axis": "along c", "isotope": "59Co", "quadrupole_coupling_size_MHz": 75.3, "highest_NQR_line_MHz": 16.1}, "Si": {"Vzz_1e21_V_per_m2": 4.36, "asymmetry": 0.0}}}, "ground_state": {"method": "r²SCAN", "program": "dft", "energy_above_hull_meV_per_atom": 102, "magnetic_order": "ferromagnetic"}, "notes_on_the_results": {"notes": ["By Löwdin's projections, Co's d orbitals hold 7.83 electrons, and dxy + dx²−y² − (dxz + dyz)/2 − dz² is −0.08, with z along the axis of Vzz. These counts move charge from anions to cations, so they compare only between sites with like neighbours, and to about 0.03 electron. A positive imbalance makes Vzz more positive, but uneven p orbitals, which aren't counted, often outweigh it.", "At La and Si, a coarser mesh of k-points may change the gradient by up to a quarter, or by 0.04 × 10²¹ V/m² where it is small."]}, "run_times": {"this_property": ["r²SCAN single point with electric field gradients, 2 runs (8 atoms, spin-polarised): 18 s (1,792 k-points) and 30 s (3,200 k-points) on 16 vCPUs (AMD EPYC).", "r²SCAN single point (8 atoms, 720 k-points, spin-polarised): 78 s on 4 vCPUs (Intel Xeon).", "Together these used 18 vCPU-minutes."]}}